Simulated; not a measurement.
{"formula": "TlAuSnS3", "space_group": "P2_1/m", "property": "relaxed structure and formation energy", "method": {"name": "r²SCAN+rVV10", "program": "our DFT code"}, "notes": ["The values with spin–orbit coupling rest on a further run, with no atom moved. All the others leave it out. In our tests on six compounds, our DFT code and VASP differed by 0.01 eV per atom on average in the coupling's effect on the formation energy.", "The hull is built from a list of measured and predicted phases of these elements, in the same method. Most of those were relaxed by a learned potential and then loosely by DFT, which in a few left the potential's cell as it was.", "In our tests the cohesive energies of 22 transition metals missed by 0.4 eV per atom on average, and a compound carries its elements' errors in proportion.", "Without spin–orbit coupling, which lowers free atoms of Tl, Pb, Bi and Po, the cohesive energy is too high.", "A label such as S1 counts that element's sites, in the structure's order.", "The formation energy is relative to hcp Tl, fcc Au, grey Sn and orthorhombic S₈.", "Our list of phases has no other structure of this formula, so none was compared.", "Without spin–orbit coupling, a narrow gap in r²SCAN+rVV10 of a compound of Sb, Te, Hg or Tl can be too wide as well as too narrow."], "values": {"formation_energy_eV_per_atom": -0.372, "energy_above_hull_meV_per_atom": 55, "cohesive_energy_eV_per_atom": 3.52, "band_gap_eV": 0.92, "gap_is_direct": false, "least_direct_gap_eV": 1.23, "density_g_per_cm3": 6.72, "volume_Å3_per_atom": 25.38, "magnetic_order": "none", "formation_energy_with_spin_orbit_eV_per_atom": -0.342, "band_gap_with_spin_orbit_eV": 0.86, "least_direct_gap_with_spin_orbit_eV": 1.19, "dimensions_of_bonding": 3, "is_polar": false, "nearest_neighbours_Å": {"Au–S": 2.31, "Sn–S": 2.48, "Tl–S": 3.09}, "neighbours": {"Tl": "5 S (2 at 3.09, 1 at 3.19 and 2 at 3.27 Å), 2 Au at 3.15 Å and 2 Tl at 3.80 Å", "Au": "2 S at 2.31 and 2.33 Å (157° apart), 2 Au at 3.09 Å and 2 Tl at 3.15 Å", "Sn": "6 S at 2.48 to 2.65 Å [SnS₆ octahedron, angles 85 to 99°]", "S1": "1 Au at 2.31 Å and 2 Sn at 2.57 Å", "S2": "1 Au at 2.33 Å, 1 Sn at 2.48 Å (Au–S–Sn 117°) and 3 Tl (2 at 3.09 and 1 at 3.19 Å)", "S3": "3 Sn (1 at 2.56 and 2 at 2.65 Å) and 2 Tl at 3.27 Å"}, "shortest_distances_of_other_pairs_Å": {"Sn–Sn": 3.8, "Au–Sn": 3.94}, "lowest_mixture_of_other_formulas": [{"formula": "SnS2", "space_group": "P-3m1", "share_of_atoms": 0.375, "formation_energy_eV_per_atom": -0.521, "structure_is_from": "the Materials Project"}, {"formula": "Tl2Au4S3", "space_group": "Pmmn", "share_of_atoms": 0.375, "formation_energy_eV_per_atom": -0.273, "structure_is_from": "the Materials Project"}, {"formula": "Tl2SnS3", "space_group": "Pnma", "share_of_atoms": 0.25, "formation_energy_eV_per_atom": -0.519, "structure_is_from": "our own calculations"}], "energy_above_that_mixture_meV_per_atom": 55}, "structure": {"cell": {"a": 8.799, "b": 3.796, "c": 9.777, "beta": 111.12}, "sites": [["Tl", "2e", 0.2048, 0.25, 0.1793], ["Au", "2e", 0.5549, 0.25, 0.9021], ["Sn", "2e", 0.8442, 0.25, 0.3383], ["S", "2e", 0.3558, 0.25, 0.67], ["S", "2e", 0.8173, 0.25, 0.0769], ["S", "2e", 0.9328, 0.25, 0.6181]], "relaxed_in": "r²SCAN+rVV10", "before_relaxation": {"source": "a calculated one from the Open Quantum Materials Database", "space_group": "P2_1/m", "cell": {"a": 9.284, "b": 3.893, "c": 9.642, "beta": 111.83}, "sites": [["Tl", "2e", 0.1974, 0.25, 0.1783], ["Au", "2e", 0.552, 0.25, 0.8904], ["Sn", "2e", 0.8403, 0.25, 0.3397], ["S", "2e", 0.3468, 0.25, 0.66], ["S", "2e", 0.8051, 0.25, 0.0681], ["S", "2e", 0.9475, 0.25, 0.6268]]}}, "notes_on_the_results": {"notes": ["DFT reaches this structure both by itself and after a learned potential has taken the relaxation's first steps. No distortion of lower symmetry was looked for, except any that an order of spins or orbitals brings, so the crystal may be unstable against one.", "Through its 5 S, Tl shares a face with 1 Sn, edges with 4 Tl, and corners with 6 Sn. Through its 6 S, Sn shares a face with 1 Tl, edges with 4 Sn, and corners with 6 Tl. That count leaves out Au.", "The Tl₂SnS₃ in the mixture lies 18 meV per atom below a measured form, which is in space group C2/m (COD 1540278).", "No moments survive from a start with parallel spins.", "The band gap is indirect, from the zone-boundary point k = (0.5, 0, 0) to a point near k = (0, 0.4, 0). The least direct gap lies at a point near k = (0.08, 0, 0.33). Here k is in the reciprocal axes of the conventional cell."], "on_the_method": {"known_error": "On compounds with a large volume per atom in our tests, it missed measured formation enthalpies by 0.06 eV per atom and volumes by 1.7% on average. Its competing phases and elements may have used any of our builds. Put on one zero, their energies agreed within 0.13 meV per atom in nine of ten, but about one magnetic run in fifty ended in another state."}}, "run_times": {"relaxation_and_ground_state": ["The learned potential PET-MAD, first guess at the structure, which DFT may not use (12 atoms): 13 s on 4 vCPUs (AMD EPYC).", "Our DFT code, r²SCAN+rVV10 single point, 3 runs (12 atoms): from 14 s (40 k-points) to 24 s (32 k-points, spin-polarised) on 4 vCPUs (Intel Xeon), summing to 60 s.", "Our DFT code, r²SCAN+rVV10 relaxation, 4 runs (12 atoms): from 5 s (24 k-points, 6 steps) to 18 s (120 k-points, 5 steps) on 16 vCPUs, summing to 40 s.", "Our DFT code, r²SCAN+rVV10 single point with band energies, 3 runs (12 atoms, 72 k-points): from 4 s (bands at 44 k-points) to 15 s (bands at 142 k-points) on 16 vCPUs, summing to 32 s.", "Our DFT code, r²SCAN+rVV10+SOC single point with band energies (12 atoms, 40 k-points, bands at 16 k-points): 18 s on 16 vCPUs (Intel Xeon).", "Together these used 29 vCPU-minutes."]}}